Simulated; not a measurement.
{"material": "amorphous Ga₃₉Zn₃₃In₂₈ oxide", "family": "amorphous oxide semiconductors", "design": {"base": "Zn", "second": "In", "second_percent": 28, "third": "Ga", "third_percent": 39, "fourth": null, "fourth_percent": 0}, "nominal_atomic_percent": {"Ga": 16.7, "In": 11.99, "O": 57.17, "Zn": 14.13}, "method": "One cell of this glass, which learned potentials quenched from the melt and DFT then relaxed. One cell's values scatter about the glass's. Springs kept the hot anions from pairing. So fast a quench leaves more disorder than a real glass has, and the composition may really crystallise or unmix. VASP then calculated the cells in r²SCAN+rVV10 at one k-point, without spin. A cell counts as relaxed if no force is over 0.15 eV/Å. A learned potential proposes how the ions follow a strain or a field, and directions in which it slides are pinned. That can leave one cell's modulus a fifth too high. The moduli are Voigt's averages, an upper bound. Neighbours are counted within 1.32 times the cation's usual distance to its three nearest anions, and their means are over the cations. The mean bond length averages each kind of bond's median. The formation energy is from the elements' crystals and molecules, whose runs had their own cutoff and k-meshes, with no correction. The electrons' responses are plain r²SCAN's. The spectrum is of independent electrons on a finer mesh, with the empty bands raised by HSE06's shift. Tauc's line is fitted where α is 30,000 to 200,000 per cm, and no gap is given where it ends well below the cells' lowest transitions. The index is at 633 nm, from ε∞ in a finite field, with that spectrum's dispersion.", "check_against_measurements": {"summary": "Against measurements on dense films and bulk glasses of oxides and oxynitrides, this method's mean error, and its root-mean-square error in a change, were: density 1% low and 5% (45 cases); Young's modulus 18% low and 21% (29 cases); index 1% high and 3% (34 cases); dielectric constant κ 3% low and 37% (76 cases); Tauc gap 13% low and 23% (31 cases, and 1 with no value). Over amorphous materials of all sorts, they were 1% high and 2% for 50 bond lengths, and 1% high and 13% for 53 coordination numbers. No formation energy or thermal conductivity was compared.", "properties": {"density": {"bar": "met", "least_change_taken_as_resolved": "12%"}, "Young's modulus": {"bar": "missed, with an error in a change of 21% (23% among films), against a bar of 11% and 64% for predicting no change", "least_change_taken_as_resolved": "26%"}, "refractive index": {"bar": "missed, with an error in a change of 4.1% among films, against a bar of 3.5% and 19% for predicting no change", "least_change_taken_as_resolved": "7%"}, "dielectric constant κ": {"bar": "missed, with an error in a change of 37% (45% among films), against a bar of 15% and 90% for predicting no change", "least_change_taken_as_resolved": "57%"}, "mean bond length": {"bar": "missed, with an error in a change of 2.7% among films, against a bar of 2% and 22% for predicting no change", "least_change_taken_as_resolved": "4%"}, "mean coordination number": {"bar": "missed, with an error in a change of 13% (15% among films), against a bar of 10% and 69% for predicting no change", "least_change_taken_as_resolved": "17%"}}}, "atoms_in_the_cell": {"Ga": 18, "In": 12, "O": 59, "Zn": 14}, "density_g_per_cm3": 5.696, "youngs_modulus_gpa": 96.048, "mean_coordination": 4.636, "mean_bond_length_angstrom": 1.997, "formation_energy_ev_per_atom": -1.814, "bulk_modulus_gpa": 90.371, "shear_modulus_gpa": 36.303, "failures": [], "structure_from_the_learned_potential": {"cubic_cell_side_angstrom": 10.932, "positions_angstrom": {"Ga": [[1.544, 5.705, 7.478], [7.75, 8.919, 2.986], [7.342, 7.151, 6.58], [3.736, 2.024, 3.854], [0.58, 1.161, 4.151], [10.751, 9.042, 3.217], [1.612, 8.883, 8.435], [6.414, 6.566, 1.872], [8.78, 0.335, 4.832], [7.457, 9.664, 10.725], [9.87, 5.131, 6.096], [1.288, 3.164, 2.037], [6.003, 3.809, 2.734], [2.497, 3.468, 5.964], [9.369, 7.061, 0.91], [7.501, 4.221, 7.935], [0.224, 5.829, 3.313], [4.806, 2.757, 8.156]], "In": [[9.458, 7.25, 8.687], [3.972, 8.38, 0.442], [4.352, 5.264, 10.472], [4.256, 7.846, 7.588], [7.021, 10.438, 7.645], [4.363, 8.922, 3.593], [6.477, 0.449, 2.372], [5.044, 5.135, 5.495], [3.472, 5.596, 2.678], [4.204, 2.157, 0.645], [4.6, 10.658, 9.502], [3.357, 0.24, 6.368]], "O": [[3.716, 3.811, 4.466], [8.343, 6.194, 5.447], [0.412, 2.194, 8.773], [8.348, 8.034, 10.46], [8.049, 10.855, 9.466], [4.514, 4.108, 1.39], [1.808, 10.553, 7.706], [2.13, 1.747, 4.951], [2.166, 7.595, 7.175], [5.797, 9.044, 10.185], [4.925, 9.844, 7.481], [10.686, 6.353, 7.224], [10.072, 4.742, 4.291], [9.141, 9.547, 4.096], [5.482, 8.108, 1.906], [0.551, 0.336, 0.091], [5.593, 5.625, 3.22], [2.668, 1.877, 2.221], [3.106, 9.536, 5.132], [8.107, 7.169, 2.412], [4.779, 1.129, 5.107], [0.055, 8.562, 9.306], [3.18, 5.117, 6.694], [1.043, 3.399, 0.252], [5.262, 2.083, 2.678], [6.463, 5.794, 0.233], [3.947, 3.38, 9.703], [6.609, 3.791, 4.564], [9.495, 5.767, 10.328], [7.881, 10.064, 1.51], [3.452, 7.052, 4.12], [8.998, 3.73, 6.995], [1.711, 5.296, 9.27], [10.842, 2.278, 2.825], [4.915, 6.573, 9.017], [7.078, 3.526, 9.546], [7.642, 6.087, 8.154], [5.88, 3.783, 7.058], [8.84, 2.438, 0.345], [0.848, 10.537, 3.202], [3.196, 6.492, 0.784], [7.753, 4.166, 2.129], [10.644, 5.893, 1.584], [3.153, 8.895, 9.493], [10.316, 8.607, 1.473], [1.655, 4.688, 2.989], [5.574, 7.072, 6.118], [0.796, 4.037, 6.504], [7.604, 0.739, 6.161], [8.026, 1.354, 3.483], [6.318, 9.779, 3.804], [3.419, 9.813, 1.843], [5.746, 1.216, 8.507], [0.497, 7.528, 4.046], [3.117, 0.803, 10.409], [3.198, 2.285, 7.326], [5.872, 0.863, 0.346], [8.035, 8.595, 7.457], [10.324, 1.079, 5.541]], "Zn": [[10.622, 9.631, 10.854], [0.457, 5.271, 10.776], [8.084, 4.389, 0.07], [2.051, 7.914, 5.166], [6.444, 2.106, 5.443], [8.99, 2.522, 2.282], [8.149, 4.977, 3.934], [10.517, 2.427, 7.025], [10.53, 2.07, 10.584], [1.928, 0.05, 1.515], [1.538, 0.675, 9.279], [1.958, 3.35, 9.227], [7.335, 1.67, 10.093], [6.668, 7.069, 9.678]]}}, "structure_relaxed_by_dft": {"cubic_cell_side_angstrom": 10.941, "positions_angstrom": {"Ga": [[1.552, 5.716, 7.486], [7.769, 8.921, 3.002], [7.35, 7.166, 6.581], [3.744, 2.021, 3.852], [0.581, 1.166, 4.15], [10.764, 9.05, 3.224], [1.612, 8.893, 8.446], [6.421, 6.567, 1.882], [8.785, 0.348, 4.841], [7.467, 9.677, 10.738], [9.891, 5.129, 6.105], [1.292, 3.167, 2.035], [6.006, 3.808, 2.735], [2.506, 3.469, 5.964], [9.38, 7.059, 0.91], [7.507, 4.232, 7.944], [0.228, 5.824, 3.315], [4.816, 2.765, 8.174]], "In": [[9.461, 7.263, 8.694], [3.96, 8.387, 0.455], [4.359, 5.274, 10.477], [4.258, 7.851, 7.575], [7.029, 10.454, 7.66], [4.37, 8.926, 3.609], [6.477, 0.441, 2.376], [5.057, 5.14, 5.496], [3.476, 5.606, 2.683], [4.202, 2.16, 0.641], [4.598, 10.66, 9.513], [3.371, 0.245, 6.373]], "O": [[3.731, 3.814, 4.463], [8.348, 6.186, 5.455], [0.416, 2.201, 8.781], [8.37, 8.05, 10.469], [8.064, 10.873, 9.476], [4.52, 4.114, 1.387], [1.827, 10.563, 7.71], [2.137, 1.752, 4.956], [2.17, 7.6, 7.184], [5.802, 9.046, 10.2], [4.935, 9.848, 7.489], [10.694, 6.369, 7.236], [10.085, 4.73, 4.297], [9.157, 9.56, 4.11], [5.47, 8.105, 1.912], [0.537, 0.336, 0.085], [5.589, 5.63, 3.236], [2.672, 1.879, 2.217], [3.12, 9.537, 5.156], [8.118, 7.168, 2.418], [4.793, 1.118, 5.103], [0.046, 8.575, 9.311], [3.197, 5.123, 6.698], [1.054, 3.402, 0.244], [5.267, 2.075, 2.667], [6.462, 5.812, 0.227], [3.947, 3.385, 9.717], [6.62, 3.789, 4.566], [9.5, 5.766, 10.324], [7.887, 10.07, 1.521], [3.448, 7.061, 4.125], [9.013, 3.731, 7.016], [1.727, 5.308, 9.283], [10.844, 2.283, 2.823], [4.91, 6.573, 9.005], [7.053, 3.534, 9.557], [7.646, 6.104, 8.166], [5.885, 3.788, 7.057], [8.843, 2.451, 0.336], [0.857, 10.547, 3.201], [3.193, 6.494, 0.785], [7.757, 4.176, 2.124], [10.65, 5.874, 1.582], [3.151, 8.905, 9.518], [10.341, 8.602, 1.476], [1.668, 4.685, 3.004], [5.58, 7.085, 6.107], [0.801, 4.053, 6.509], [7.614, 0.751, 6.181], [8.03, 1.352, 3.477], [6.324, 9.778, 3.811], [3.421, 9.824, 1.86], [5.746, 1.209, 8.515], [0.491, 7.524, 4.059], [3.114, 0.802, 10.422], [3.212, 2.284, 7.329], [5.873, 0.858, 0.341], [8.045, 8.616, 7.459], [10.336, 1.09, 5.55]], "Zn": [[10.593, 9.646, 10.862], [0.455, 5.276, 10.775], [8.089, 4.398, 0.064], [2.043, 7.926, 5.171], [6.45, 2.113, 5.463], [8.995, 2.532, 2.281], [8.161, 4.966, 3.944], [10.53, 2.428, 7.032], [10.539, 2.074, 10.594], [1.927, 0.047, 1.501], [1.532, 0.675, 9.282], [1.961, 3.358, 9.236], [7.335, 1.679, 10.102], [6.657, 7.094, 9.684]]}}, "run_times": ["melt and quench on the learned potential PET-MAD-S 1.6 (with VASP's single points, to correct its pressure), 6 runs (98 to 103 atoms): 2,205 to 3,470 s each on 16 vCPUs (AMD EPYC, Intel Xeon).", "r²SCAN+rVV10 relaxation in VASP, 6 runs (98 to 103 atoms): 830 to 5,510 s each on 16 vCPUs (AMD EPYC, Intel Xeon).", "r²SCAN response to a field in VASP, 4 runs (98 atoms): 2,194 to 3,218 s each on 16 vCPUs (AMD EPYC, Intel Xeon).", "r²SCAN+rVV10 force constants in VASP, 4 runs (98 atoms): 1,295 to 1,886 s each on 16 vCPUs (AMD EPYC, Intel Xeon).", "r²SCAN+rVV10 elastic constants in VASP, 6 runs (98 to 103 atoms): 2,504 to 4,302 s each on 16 vCPUs (AMD EPYC, Intel Xeon).", "HSE06 levels in VASP, 4 runs (98 atoms): 291 to 375 s each on 16 vCPUs (AMD EPYC).", "r²SCAN optical spectrum in VASP, 4 runs (98 atoms): 1,363 to 1,891 s each on 16 vCPUs (AMD EPYC, Intel Xeon)."]}